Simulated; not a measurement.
{"film": "amorphous In–Ga–Zn oxide (In:Ga:Zn = 3:2:1)", "defect": "none", "method": "Plane-wave PAW DFT in VASP 6.6.1, with the potentials In_d, Ga_d_GW, Zn, O and H, at 450 eV, in a periodic amorphous cell of about 72 metal atoms, made self-consistent at the one k-point (¼, ¼, ¼). Each run begins with a rough one in PBEsol, which in a charged cell gives a BRMIX warning, as it starts from neutral atoms. Every run is a single point at a structure that r²SCAN relaxed in our DFT code, in a cell that a learned potential had quenched. r²SCAN and LAK are meta-GGAs, and HSE06 is a screened hybrid. A quadrupole coupling, as NMR sees it, is C_Q = eQV_zz/h, where V_zz is the largest principal value in size of the electric field gradient at the nucleus, with the atoms at rest and no spin. η is that tensor's asymmetry, from 0 to 1, and near 1 the sign of C_Q means little. Q is 2.85783 for ²H, −25.58 for ¹⁷O, 772 for ¹¹⁵In, 107 for ⁷¹Ga and 122 for ⁶⁷Zn, in mb (Pyykkö, Mol. Phys. 116, 1328, 2018), the last good to 8%. The cores are frozen, so their polarisation is left out. Semicore r²SCAN frees the s and p shells under the metals' d shells, with their _sv_GW potentials at 520 eV. In, Ga and Zn count as bonded to O within 2.65, 2.35 and 2.5 Å, and to H within 2.45, 2.2 and 2.25, and H to O within 1.3.", "film's_making": "The film is modelled by 8 cubic, periodic and stoichiometric cells of 174 atoms, with no surface and no hydrogen of their own. A learned potential cooled each from a melt, at 10 K/ps from 1,900 to 700 K, at no pressure. r²SCAN relaxed the cells to zero pressure, though a cube keeps a shear stress of about 1 GPa, and aged them: it put a vacancy (neutral, and +2) or a proton at each O, or a hydride beside each metal atom, relaxed, undid that and relaxed again, and kept any form that was over 0.04 eV lower with no O–O or metal–metal bond. A wider search can still find lower ones. A sputtered or ALD film isn't made so, and its structure may differ.", "known_errors": "Against PySCF's r²SCAN with all electrons in 11 small molecules, the gradients at In, Ga and Zn were on average 10 to 12% too small with the usual potentials, and 2 to 4% with semicore ones, which free the next s and p shells. With either they were about 4% too small at O, and 3% too large at H. In four cells of amorphous InGaZnO₄, semicore potentials raised In's by 10%, Ga's by 9% and Zn's by 4%. No value here is corrected for that. In five defects' cells with the usual potentials, a cutoff of 600 eV or four k-points moved an element's in r²SCAN by under 1% on average. No larger cell was tried, and no second code has repeated a film.", "lab_check": "Against seven measured couplings of Zn, Ga and O in crystalline oxides and hydroxides, r²SCAN's median miss was 20%, which misses our bar of 15%, LAK's 20% and HSE06's 18%. r²SCAN's were 20 to 26% too small at three Ga, 43% at the one Zn, and up to 17% too large at three O. With semicore potentials, which we tried afterwards, its median miss was 18%. We found none at In or H, or in a film.", "summary_of": "Quadrupole couplings", "density_g/cm³": 6.15, "cells": 8, "the mean size of ¹¹⁵In's C_Q over a cell's atoms, in MHz": {"values": 8, "mean": {"r²SCAN": 205, "LAK": 203, "HSE06": 216, "semicore r²SCAN": 223}, "standard_deviation": {"r²SCAN": 13, "LAK": 13, "HSE06": 14, "semicore r²SCAN": 13}, "least": {"r²SCAN": 188, "LAK": 186, "HSE06": 198, "semicore r²SCAN": 206}, "most": {"r²SCAN": 221, "LAK": 219, "HSE06": 232, "semicore r²SCAN": 240}}, "the mean size of ¹⁷O's C_Q over a cell's atoms, in MHz": {"values": 8, "mean": {"r²SCAN": 3.73, "LAK": 3.49, "HSE06": 3.89, "semicore r²SCAN": 3.73}, "standard_deviation": {"r²SCAN": 0.1, "LAK": 0.09, "HSE06": 0.1, "semicore r²SCAN": 0.1}, "least": {"r²SCAN": 3.61, "LAK": 3.38, "HSE06": 3.78, "semicore r²SCAN": 3.62}, "most": {"r²SCAN": 3.93, "LAK": 3.67, "HSE06": 4.1, "semicore r²SCAN": 3.93}}, "the mean size of ⁶⁷Zn's C_Q over a cell's atoms, in MHz": {"values": 8, "mean": {"r²SCAN": 20.8, "LAK": 21.2, "HSE06": 21.3, "semicore r²SCAN": 21.6}, "standard_deviation": {"r²SCAN": 0.6, "LAK": 0.6, "HSE06": 0.6, "semicore r²SCAN": 0.6}, "least": {"r²SCAN": 20.1, "LAK": 20.4, "HSE06": 20.5, "semicore r²SCAN": 20.8}, "most": {"r²SCAN": 21.7, "LAK": 22.1, "HSE06": 22.2, "semicore r²SCAN": 22.5}}, "the mean size of ⁷¹Ga's C_Q over a cell's atoms, in MHz": {"values": 8, "mean": {"r²SCAN": 16.1, "LAK": 16.2, "HSE06": 16.8, "semicore r²SCAN": 17.6}, "standard_deviation": {"r²SCAN": 1.2, "LAK": 1.2, "HSE06": 1.2, "semicore r²SCAN": 1.2}, "least": {"r²SCAN": 14.4, "LAK": 14.5, "HSE06": 15.0, "semicore r²SCAN": 15.7}, "most": {"r²SCAN": 17.9, "LAK": 18.0, "HSE06": 18.5, "semicore r²SCAN": 19.4}}}